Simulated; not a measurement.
{"formula": "ZrPd", "space_group": "Pm-3m", "property": "surface energy and work function", "of": {"face": "(1 1 1)", "terminations": ["Pd, with Zr at 0.96 Å beneath it as cut", "Zr, with Pd at 0.96 Å beneath it as cut"]}, "method": {"name": "r²SCAN on a slab", "program": "dft", "known_error": "In our r²SCAN tests, work functions were 0.2 eV too low on average and up to 0.7 (37 faces of 16 crystals), and five elements' mean surface energies within 21% of measurement; compounds' are untested."}, "notes": ["The surface stress is rough: in our test on one face of a metal, it went from 0.8 to 1.9 N/m with the mesh and the thickness.", "The cut breaks 31.1 Zr–Pd (2.89 Å), 15.5 Pd–Pd (3.34 Å) and 15.5 Zr–Zr (3.34 Å) bonds per nm², for the two new faces together.", "The slab's two sides differ, so its energy and stress are their means, and any pair of numbers is in the order of the terminations.", "The slab is bare and stoichiometric. A learned potential (PET-OMat) chose its cut and starting positions, from which r²SCAN relaxed it, with its middle held. A reconstruction may have been missed, and no other thickness was tried.", "The remaining notes are on the crystal's structure and ground state.", "A real form can lie above another if it is made at high pressure or temperature. DFT can also misrank two forms, as r²SCAN puts rutile above anatase, and hcp Co above bcc."], "structure": {"cell": {"a": 3.338}, "sites": [["Zr", "1a", 0, 0, 0], ["Pd", "1b", 0.5, 0.5, 0.5]], "relaxed_in": "r²SCAN", "starting_structure": "a calculated one from the Materials Project", "slab": {"atoms": 16, "thickness_A": 15.4, "surface_cell": {"a": 4.72, "b": 4.72, "gamma": 60.0}}}, "values": {"mean_surface_energy_J_per_m2": 1.6, "work_function_eV": [3.76, 3.23], "mean_tensile_surface_stress_averaged_over_directions_N_per_m": 2.1, "outer_atoms_move_out_from_slab_middle_A": [{"Pd": -0.34}, {"Zr": -0.32}]}, "ground_state": {"method": "r²SCAN", "program": "dft", "energy_above_hull_meV_per_atom": 103, "magnetic_order": "none"}, "notes_on_the_results": {"notes": ["Another cut of this face gives 1.66 J/m².", "The remaining notes are on the crystal's structure and ground state.", "The crystal lies 103 meV per atom above another structure of this formula, one from the Materials Project in space group Cmcm."]}, "run_times": {"this_property": ["The learned potential PET-OMat, first guess at the structure, which DFT may not use (2 atoms): 11 s on 4 vCPUs (AMD EPYC).", "The learned potential PET-OMat, screening and relaxations of candidate slabs, 3 runs (at most 112 atoms): from 24 s (1 face) to 88 s (7 faces) on 16 vCPUs (AMD EPYC), summing to 2.4 min.", "r²SCAN relaxation in a fixed cell, 2 runs (cell with vacuum): 60 s (14 atoms, 88 k-points, 5 steps) and 94 s (16 atoms, 64 k-points, 6 steps) on 4 vCPUs (Intel Xeon).", "r²SCAN single point, 4 runs: from 12 s (2 atoms, 4,896 k-points) to 69 s (14 atoms, 204 k-points, cell with vacuum) on 4 vCPUs, summing to 2.4 min.", "r²SCAN relaxation in a fixed cell, 3 runs (cell with vacuum): from 14 s (10 atoms, 121 k-points, 6 steps) to 46 s (32 atoms, 40 k-points, 5 steps) on 16 vCPUs (AMD EPYC), summing to 80 s.", "r²SCAN single point, 4 runs: from 11 s (2 atoms, 5,780 k-points) to 52 s (4 atoms, 2,856 k-points) on 4 vCPUs (AMD EPYC), summing to 1.8 min.", "r²SCAN single point, 2 runs (cell with vacuum): 19 s (20 atoms, 144 k-points) and 51 s (32 atoms, 84 k-points) on 16 vCPUs (AMD EPYC).", "Together these used 1.8 vCPU-hours.", "These runs were for 5 cuts of its faces together."]}}